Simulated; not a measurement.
{"step": "Ti(NH2)Cp2* → TiCp2* + NH2*", "abbreviations": {"Cp": "cyclopentadienyl, C5H5"}, "face": "TiN(100)", "about": "Part of a network of reactions for the thermal atomic layer deposition of TiN on itself. The slab was cut from the crystal at rev-vdW-DF2's lattice (a = 4.230 Å), and is 6.4 Å thick, with its lowest 50% of atoms held and N and Ti outermost. In rev-vdW-DF2 it had the lowest surface energy of 6 endings with the film's own formula, of 6 low-index faces that aren't polar, each in its smallest cell. In rev-vdW-DF2's tests of this slab with Cl, CO and an adatom, a finer k-mesh than the energies' moved an energy of adsorption by up to 0.03 eV (1.4%), a wider cell (where the site was the same) by 0.010 eV (0.5%), and more held layers by 0.12 eV (6.2%), where the percentages are of those energies' mean size. Its low work function can bring the program's warning of density in the vacuum, but 7.5 Å more vacuum moved the energies of NH₃, NH₂ and Br by under 0.001 eV (0.1% of their binding). Vibrations are taken on a rigid slab, so by the reduced mass the stretch of a bond to one of its N, other than H's, can be a quarter or more too low.", "method": "Plane-wave PAW DFT in our DFT code. rev-vdW-DF2 made the structures and vibrations, from starts that learned potentials proposed, and r²SCAN+rVV10, optB88-vdW and RPBE are single points on those structures. optB88-vdW is close kin to rev-vdW-DF2, so their agreement shows little, and RPBE has no dispersion, so it binds large fragments too weakly. A star marks what is adsorbed. Each fragment is alone in its cell on a clean face, where a film that grows is crowded and rough. Energies are electronic, with no zero-point energy unless they say so. The slab is Ti60N60, with its lowest 60 atoms held, in a cell of 1.34 nm² by 27.5 Å, with a dipole correction. Its k-mesh is 2×2 shifted for structures and 2×2 shifted for energies, which are extrapolated from a Gaussian smearing of 0.2 eV. Each energy had a search for lower electronic states. rev-vdW-DF2's also tested for a magnet, and the other methods have spin only where it found one. Wavenumbers are with the slab held still, so by the reduced mass the stretch of a bond to one of its atoms is too low, by up to about half where that atom is much the lighter. Reactants and products are each at their lowest found, and apart, from runs that aren't among those timed here. Atoms count as bonded within 1.22 times the sum of their covalent radii plus 0.1 Å, and hollows of different stacking aren't told apart.", "search": "The learned potential PET-MAD began 18 scans and 40 guesses with the bonds half made, and refined the lowest, which it also tried at 24 other places. Another learned potential climbed from 32 copies of the lowest tops. A second search began from a low pose of Ti(NH2)Cp2* that DFT had relaxed, and DFT also tried pulling that apart. DFT tried 4 of the lowest paths, and a lower one may exist. Moves between sites and conformers are taken to be faster than the step. One calculator jumped between all these structures, which is the likely cause of any warning on its trajectory's energy.", "known_errors": ["Against 15 barriers of small molecules on Ru, Rh, Ir and NiAl, derived from measurements (three are those of functionals that match molecular beams, one of them RPBE), the mean absolute error was 0.41 eV (46% of the mean size) in rev-vdW-DF2, 0.50 (55%) in r²SCAN+rVV10, 0.35 (39%) in optB88-vdW and 0.16 (18%) in RPBE. On average rev-vdW-DF2 put the 7 from the gas 0.56 eV (77%) too low, the 5 splittings on the surface 0.29 eV (31%) too low and the 3 recombinations 0.28 eV (22%) too high. In rev-vdW-DF2, 29 differences between them of over 0.2 eV (0.87 on average) were 58% off, and 86% had the right sign. So rev-vdW-DF2 missed our pass mark (0.2 eV and 25%, with differences under 50% off and 85% right in sign). RPBE met it. Trends between faces are barely tested. No measured case had a halogen, a precursor or a large ligand, or was on Mo or a silicide.", "In all 26 whole reactions that were checked against tabulated enthalpies (of metal halides, carbonyls and RuO₄), all four methods put the way from the gaseous precursor to the film too far uphill, by a mean 1.6 to 1.9 eV a molecule (47% to 57% of the mean size). Their spread doesn't show this error, and how it's shared among the steps is unknown.", "A random 162 steps were searched again on PET-MAD alone, about three times as hard and from another seed. In rev-vdW-DF2 its top was over 0.1 eV lower (about 14% of a typical barrier) in 24, and that much higher in 11. Only 10 of the lower ones were converged saddles that lead to the products, and those were at most 0.5 eV lower.", "As a test of the program alone, VASP made r²SCAN+rVV10 single points on the same structures for 1099 steps of smaller fragments without spin. Its barriers differed from our DFT code's by a mean 0.004 eV (0.6% of their mean size), and by at most 0.03."], "outcome": "The top is a saddle that was converged on DFT's forces, with a negative curvature along its mode. DFT relaxations from its two sides gave the structures before and after it. Those could stop at 0.05 eV/Å, so either may be a shelf and no true minimum.", "top_above_the_reactants_eV": {"rev-vdW-DF2": 1.64, "r²SCAN+rVV10": 1.64, "optB88-vdW": 1.62, "RPBE": 1.49, "range": "0.15 eV, 9% of their mean size (0.02 eV without RPBE)"}, "reaction_energy_eV": {"rev-vdW-DF2": 1.34, "r²SCAN+rVV10": 1.39, "optB88-vdW": 1.35, "RPBE": 0.97, "range": "0.42 eV, 33% of their mean size (0.05 eV without RPBE)", "signs": "agree"}, "rates": {"about": "By transition-state theory, at kT/h over the highest in free energy of the top and the two sides, with no tunnelling, diffusion or count of equivalent paths. Where two fragments meet, a constant is per site, and is to be multiplied by both coverages. The adsorbate's atoms vibrate harmonically on a rigid slab, with imaginary modes and those under 50 cm⁻¹ raised to that, which understates the entropy of what is loosely bound.", "°C": [200, 300, 400], "forward": {"rev-vdW-DF2_zero_point_change_to_the_top_eV": -0.04, "rev-vdW-DF2_prefactor_over_the_top_at_300_°C_per_s": "1.6e+13", "log10_rate_constant_per_s": {"rev-vdW-DF2": [-3.9, -0.9, 1.3], "r²SCAN+rVV10": [-3.8, -0.8, 1.3], "optB88-vdW": [-3.6, -0.7, 1.4], "RPBE": [-2.3, 0.4, 2.4], "range": [1.6, 1.3, 1.1], "range_without_RPBE": [0.3, 0.2, 0.1]}}, "backward": {"rev-vdW-DF2_zero_point_change_to_the_top_eV": -0.05, "rev-vdW-DF2_prefactor_over_the_top_at_300_°C_per_s": "2.5e+12", "log10_rate_constant_per_s": {"rev-vdW-DF2": [9.7, 10.2, 10.5], "r²SCAN+rVV10": [10.2, 10.6, 10.9], "optB88-vdW": [10.0, 10.5, 10.7], "RPBE": [7.3, 8.2, 8.8], "range": [2.9, 2.4, 2.1], "range_without_RPBE": [0.5, 0.4, 0.4]}}}, "in_rev-vdW-DF2": {"apart": {"Ti(NH2)Cp2*": "Ti to 1 N and 4 Ti; C to 1 Ti; N to 1 Ti", "TiCp2*": "Ti to 1 N and 4 Ti; C to 1 Ti (×2); H to 1 Ti (×2)", "NH2*": "N to 1 Ti"}, "along_the_path": {"before": {"eV_against_the_top_on_the_structures_mesh": -1.64, "parting_Ti1–N22_Å": 2.07, "bonded": "Ti to 1 N and 4 Ti; C to 1 Ti; N to 1 Ti"}, "top": {"eV_against_the_top_on_the_structures_mesh": 0.0, "parting_Ti1–N22_Å": 3.25, "bonded": "Ti to 1 N and 4 Ti; C to 1 Ti; N to 2 Ti"}, "after": {"eV_against_the_top_on_the_structures_mesh": -0.09, "parting_Ti1–N22_Å": 3.75, "bonded": "Ti to 1 N and 4 Ti; C to 1 Ti; N to 2 Ti"}}, "at_the_top": {"bonds_to_the_slab_Å": {"Ti1–N(s)": [2.02], "Ti1–Ti(s)": [2.86, 2.99, 3.09, 3.21], "C6–Ti(s)": [2.42], "N22–Ti(s)": [2.16, 2.52]}, "own_bonds_Å": {"C2–C4": 1.39, "Ti1–C6": 2.43, "C4–C6": 1.47, "Ti1–H7": 1.97, "C6–C8": 1.48, "C2–C10": 1.43, "C8–C10": 1.39, "Ti1–C12": 2.39, "Ti1–C14": 2.39, "C12–C14": 1.42, "Ti1–C16": 2.35, "C14–C16": 1.43, "Ti1–C18": 2.32, "C16–C18": 1.42, "Ti1–C20": 2.35, "C12–C20": 1.42, "C18–C20": 1.44}, "bader_charge_e": -0.67, "bader_charges_e": {"Ti1": 1.32, "C2": -0.08, "C4": -0.1, "C6": -0.37, "C8": -0.14, "C10": -0.09, "C12": -0.14, "C14": -0.14, "C16": -0.15, "C18": -0.19, "C20": -0.21, "N22": -1.22}, "work_function_eV": {"clean": 3.18, "with_it": 3.25}, "d_band_centre_of_the_bonded_atoms_when_clean_eV": 0.79, "moment_of_the_cell_μB": 1.26, "largest_move_of_a_slab_atom_Å": 0.19, "wavenumbers_cm-1": "196i 56 65 77 79 103 105 141 156 170 210 216 220 253 305 312 359 388 539 559 568 585 592 612 673 691 715 746 755 772 789 800 807 818 828 848 861 869 875 929 972 987 1030 1035 1044 1048 1078 1100 1124 1175 1228 1262 1333 1348 1369 1395 1399 1410 1449 1474 2556 3083 3090 3095 3107 3116 3118 3124 3133 3143 3344 3457", "structure_Å": "Ti1 0.00 0.00 2.06; C2 -1.93 -4.18 2.73; H3 -1.81 -5.25 2.90; C4 -0.89 -3.26 2.60; H5 0.17 -3.48 2.71; C6 -1.45 -1.92 2.38; H7 -1.14 -1.17 3.17; C8 -2.90 -2.12 2.44; H9 -3.63 -1.31 2.51; C10 -3.17 -3.48 2.65; H11 -4.16 -3.92 2.77; C12 0.60 1.52 3.80; H13 0.03 2.41 4.04; C14 0.44 0.25 4.40; H15 -0.29 -0.01 5.16; C16 1.40 -0.63 3.83; H17 1.53 -1.69 4.08; C18 2.17 0.09 2.88; H19 3.05 -0.27 2.36; C20 1.67 1.44 2.86; H21 2.12 2.29 2.33; N22 -2.10 2.47 1.84; H23 -1.31 2.76 2.43; H24 -2.91 2.31 2.45; Ti(s) 1.14 2.05 -0.13; Ti(s) 1.87 -0.94 -0.08; Ti(s) -1.87 1.36 0.01; Ti(s) -1.12 -1.64 0.00; N(s) 0.01 0.20 0.05; Ti(s) -2.50 4.12 -0.03"}}, "notes": ["Whatever has over nine atoms other than H is in a wider cell than the rest. Each energy is taken against its own cell's clean slab."], "run_times": ["a search for a fragment's poses with the learned potential PET-MAD (144 atoms): 1,125 s on 16 vCPUs (AMD EPYC).", "a search for a step's saddles with the learned potential PET-MAD, 2 runs (144 atoms): 1,650 to 4,011 s each on 16 vCPUs (AMD EPYC, Intel Xeon).", "rev-vdW-DF2 search for a saddle and its ends in our DFT code, with the learned potential PET-MAD choosing the steps, 4 runs (144 atoms): 1,389 to 8,361 s each on 16 vCPUs (AMD EPYC, Intel Xeon).", "rev-vdW-DF2 relaxation of a slab in our DFT code (120 atoms): 53 s on 16 vCPUs (AMD EPYC).", "rev-vdW-DF2 single point on a slab in our DFT code, with a search for lower electronic states, 3 runs (120 to 144 atoms): 42 to 1,140 s each on 16 vCPUs (AMD EPYC, Intel Xeon).", "r²SCAN+rVV10 single point on a slab in our DFT code, with a search for lower electronic states, 2 runs (120 to 144 atoms): 413 to 1,193 s each on 16 vCPUs (Intel Xeon).", "optB88-vdW single point on a slab in our DFT code, with a search for lower electronic states, 2 runs (120 to 144 atoms): 58 to 785 s each on 16 vCPUs (AMD EPYC, Intel Xeon).", "RPBE single point on a slab in our DFT code, with a search for lower electronic states, 2 runs (120 to 144 atoms): 42 to 444 s each on 16 vCPUs (AMD EPYC).", "searches for saddles and their ends with a learned potential, and not DFT (144 atoms): 24 s on one shared H100.", "rev-vdW-DF2 force constants of an adsorbate by finite differences in our DFT code, 4 runs (144 atoms): 1,763 to 7,777 s each on 16 vCPUs (AMD EPYC, Intel Xeon)."]}